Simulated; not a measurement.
{"formula": "LaCu(SO4)2", "space_group": "P-3m1", "property": "orbital make-up of the electronic states", "method": {"name": "r²SCAN, with Löwdin's projections of the states", "program": "our DFT code", "known_error": "In our tests on 61 crystals, our DFT code and VASP agreed within 0.05 eV on a centre and 1 point on a share nine times in ten, but another choice of orbitals often changes a share by 10 to 60% of itself, and typically moves a centre by 0.1 eV, or by 0.3 for an early metal's d and 0.7 for a metal's p."}, "notes": ["Our DFT code projects the states on free atoms' orbitals, made orthogonal by Löwdin's method, and our own script averages over energy, so counts and shares are approximate.", "A shell's centre is the mean energy of the middle 80% of its filled states, over all its element's atoms, and its marks are the means around their 10% and 90% points. Its count includes its share of the bonds, so a formally empty shell has one too.", "Energies are from the valence-band top, and states are counted down to −12 eV. A shell may have gaps between its marks, so its centre is a mean and needn't be a level. Weight in a distant band can pull a mark far out, and the centre too.", "The shares of the highest filled and the lowest empty state are means over any states that are degenerate with them. Those within 0.3 eV can differ, since a flatter band nearby can outweigh that state.", "The rest of the states lies in shells that aren't named, such as most elements' outer s, or in no orbital, as between the atoms. Most metals' empty p shells aren't projected on, so their neighbours' counts and shares take in part of that weight.", "The d shell of La is wide enough to take in part of the neighbours' states, so its weight in the filled states can be too high.", "The f shell of La is empty in the free atom, so its count is mixed in from other states, and its weight in the filled states depends much on the projection.", "r²SCAN puts the empty f levels of La too low, so their share of the lowest empty states can be too high.", "The remaining notes are on the crystal's structure and ground state.", "r²SCAN binds monovalent Cu in oxides too weakly against divalent Cu and the metal, by about 0.1 eV for each Cu atom in our test against measurement. So it makes Cu₂O unstable against CuO and Cu, though the real one is stable.", "r²SCAN puts Cu's and Ag's filled d levels too high, so such a compound's gap is typically 0.8 to 1.5 eV too narrow, and can close."], "caution": "Some of these results are doubtful; see the notes after them.", "structure": {"cell": {"a": 5.161, "c": 7.092}, "sites": [["La", "1a", 0, 0, 0], ["Cu", "1b", 0, 0, 0.5], ["S", "2d", "1/3", "2/3", 0.2153], ["O", "2d", "1/3", "2/3", 0.0038], ["O", "6i", 0.1763, 0.8237, 0.2798]], "relaxed_in": "r²SCAN", "starting_structure": "a calculated one from the Alexandria database"}, "values": {"filled_shells": {"La 5d": {"electrons_per_atom": 1.0, "centre_eV": -6.91, "lower_mark_eV": -10.2, "upper_mark_eV": -4.4}, "La 4f": {"electrons_per_atom": 0.2, "centre_eV": -5.4, "lower_mark_eV": -9.3, "upper_mark_eV": -2.8}, "Cu 3d": {"electrons_per_atom": 9.9, "centre_eV": -0.37, "lower_mark_eV": -1.0, "upper_mark_eV": 0.0}, "S 3p": {"electrons_per_atom": 1.2, "centre_eV": -9.69, "lower_mark_eV": -10.3, "upper_mark_eV": -7.7}, "O 2p": {"electrons_per_atom": 4.6, "centre_eV": -6.25, "lower_mark_eV": -9.8, "upper_mark_eV": -4.1}}, "shares_within_0.3_eV_of_the_valence_band_top_percent": {"Cu 3d": 92, "O 2p": 4, "S 3p": 1, "the rest": 3}, "shares_within_0.3_eV_of_the_conduction_band_bottom_percent": {"La 4f": 98, "O 2p": 1, "the rest": 1}, "shares_of_the_highest_filled_state_percent": {"Cu 3d": 91, "O 2p": 5, "S 3p": 1, "the rest": 3}, "shares_of_the_lowest_empty_state_percent": {"La 4f": 99}}, "ground_state": {"method": "r²SCAN", "program": "our DFT code", "energy_above_hull_meV_per_atom": 87, "magnetic_order": "none"}, "notes_on_the_results": {"notes": ["What a shell has below the lowest energy that is counted, as in the 2s bands of N, O and F, is left out, so its count can be short. That limit may run through a band here, so the marks and centres of S 3p may depend on it."]}, "run_times": {"this_property": ["Our DFT code, r²SCAN single point with density of states (12 atoms, 144 k-points, 1,352-point k-mesh for the density of states): 13 s on 16 vCPUs (AMD EPYC)."]}}